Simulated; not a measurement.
{"formula": "Zr2Nb2Au", "space_group": "I4/mmm", "property": "Mössbauer parameters", "of": {"nucleus": "197Au"}, "method": {"name": "r²SCAN", "program": "dft", "known_error": "Those of linear gold(I) were 11 to 38% too small, and those of square-planar gold(III) up to 1.9 mm/s off, most of all where the measured one is near zero."}, "notes": ["Spin–orbit coupling is left out, which can move the gradients at and beside Au. In our tests it moved some heavy elements' by next to nothing, and Bi's in Bi₂Se₃ by over half.", "The line was fitted to shifts from −1.47 to +2.45 mm/s, so one outside that range may be further off."], "values": {"sites": {"Au": {"isomer_shift_mm_per_s": null, "quadrupole_splitting_mm_per_s": -2.28, "Vzz_1e21_V_per_m2": -21.5, "asymmetry": 0, "Vzz_axis": "along c"}}}, "structure": {"cell": {"a": 3.408, "c": 16.866}, "sites": [["Zr", "4e", 0, 0, 0.3975], ["Nb", "4e", 0, 0, 0.2056], ["Au", "2a", 0, 0, 0]], "relaxed_in": "r²SCAN", "starting_structure": "a guess, made by putting other elements into another crystal's structure, and relaxing or resizing it with learned potentials"}, "ground_state": {"method": "r²SCAN", "program": "dft", "energy_above_hull_meV_per_atom": 2, "magnetic_order": "none"}, "notes_on_the_results": {"notes": ["The parameters are for atoms at rest. Velocities are for the γ ray of 77.3 keV. The splitting has the sign of eQVzz, for the ground level's tabulated quadrupole moment Q of +547 mb (Stone, IAEA, INDC(NDS)-0833, 2021).", "At Au the isomer shift comes out as +5.97 mm/s.", "By Löwdin's projections in the DFT code, Au's d orbitals hold 9.53 electrons, and dxy + dx²−y² − (dxz + dyz)/2 − dz² is +0.03, with z along the axis of Vzz. These counts move charge from anions to cations, so they compare only between sites with like neighbours, and to about 0.03 electron. A positive imbalance makes Vzz more positive, but uneven p orbitals, which aren't counted, often outweigh it.", "The isomer shift is against a source in Pt, from the density at the nucleus by a straight line that is fitted to the measured shifts of 12 sites. It misses those by nearly a fifth of their range, so the shift isn't given as a value."]}, "run_times": {"this_property": ["r²SCAN single point with electric field gradients (5 atoms, 4,608 k-points): 56 s on 4 vCPUs (Intel Xeon).", "r²SCAN single point with electric field gradients on a coarser k-mesh as a check (5 atoms, 2,048 k-points): 23 s on 4 vCPUs (Intel Xeon).", "r²SCAN single point (5 atoms, 1,125 k-points): 12 s on 4 vCPUs (AMD EPYC).", "Together these used 6.1 vCPU-minutes."]}}